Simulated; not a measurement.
{"formula": "BaAu2AlGe", "space_group": "P4/nmm", "property": "Mössbauer parameters", "of": {"nucleus": "197Au"}, "method": {"name": "r²SCAN", "program": "dft", "known_error": "Those of linear gold(I) were 11 to 38% too small, and those of square-planar gold(III) up to 1.9 mm/s off, most of all where the measured one is near zero."}, "notes": ["Spin–orbit coupling is left out, which can move the gradients at and beside Au. In our tests it moved some heavy elements' by next to nothing, and Bi's in Bi₂Se₃ by over half.", "The line was fitted to shifts from −1.47 to +2.45 mm/s, so one outside that range may be further off."], "caution": "Some of these results are doubtful; see the notes after them.", "values": {"sites": {"Au1": {"isomer_shift_mm_per_s": null, "quadrupole_splitting_mm_per_s": null}, "Au2": {"isomer_shift_mm_per_s": null, "quadrupole_splitting_mm_per_s": 0.43, "Vzz_1e21_V_per_m2": 4.05, "asymmetry": 0, "Vzz_axis": "along c (towards a neighbouring Ge)"}}}, "structure": {"origin_choice": 2, "cell": {"a": 4.579, "c": 10.793}, "sites": [["Ba", "2c", 0.25, 0.25, 0.2422], ["Au", "2a", 0.75, 0.25, 0], ["Au", "2c", 0.25, 0.25, 0.6189], ["Al", "2b", 0.75, 0.25, 0.5], ["Ge", "2c", 0.25, 0.25, 0.8693]], "relaxed_in": "r²SCAN", "starting_structure": "a calculated one from the Open Quantum Materials Database"}, "ground_state": {"method": "r²SCAN", "program": "dft", "energy_above_hull_meV_per_atom": 62, "magnetic_order": "none"}, "notes_on_the_results": {"notes": ["The parameters are for atoms at rest. Velocities are for the γ ray of 77.3 keV. The splitting has the sign of eQVzz, for the ground level's tabulated quadrupole moment Q of +547 mb (Stone, IAEA, INDC(NDS)-0833, 2021). A site's number counts its element's sites in the structure's order.", "At Au1 the isomer shift comes out as +2.61 mm/s.", "At Au1 the calculation gives a quadrupole splitting of 0.00 mm/s, from Vzz = +0.027 along c and η = 0 (a coarser mesh of k-points changes it by 0.03 mm/s), with Vzz in 10²¹ V/m². The mesh changes the quadrupole splitting by more than its size, so it isn't given as a value.", "At Au2 the isomer shift comes out as +5.12 mm/s.", "By Löwdin's projections in the DFT code, Au1's d orbitals hold 9.61 electrons, and dxy + dx²−y² − (dxz + dyz)/2 − dz² is +0.02, with z along the axis of Vzz; Au2's d orbitals hold 9.56 electrons, and dxy + dx²−y² − (dxz + dyz)/2 − dz² is −0.01, with z along the axis of Vzz. These counts move charge from anions to cations, so they compare only between sites with like neighbours, and to about 0.03 electron. A positive imbalance makes Vzz more positive, but uneven p orbitals, which aren't counted, often outweigh it.", "The isomer shift is against a source in Pt, from the density at the nucleus by a straight line that is fitted to the measured shifts of 12 sites. It misses those by nearly a fifth of their range, so the shift isn't given as a value."]}, "run_times": {"this_property": ["r²SCAN single point with electric field gradients (10 atoms, 1,690 k-points): 45 s on 4 vCPUs (Intel Xeon).", "r²SCAN single point with electric field gradients on a coarser k-mesh as a check (10 atoms, 784 k-points): 22 s on 4 vCPUs (Intel Xeon).", "r²SCAN single point (10 atoms, 384 k-points): 28 s on 4 vCPUs (AMD EPYC).", "Together these used 6.3 vCPU-minutes."]}}